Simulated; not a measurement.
{"title": "On α-AlF₃(01-12) at its fivefold site, one Al atom takes 3 CF₃COO in exchange for the surface's halide", "sort": "ligand exchange", "process": "A model of a step in thermal atomic layer etching. Materials and reagents are varied systematically, so this pair needn't be a known or workable etch.", "surface": "α-AlF₃(01-12) at its fivefold site. The reacting atom is one of the top Al atoms, chosen for its low coordination. It starts with 5 F as neighbours, of which no F is terminal.", "notation": "Each energy is that of its equation's right side less the left, so it's negative where energy is released. What isn't in square brackets is a gas.", "series": [{"series": "On fluorides and fluorinated surfaces, a metal atom takes 3 CF₃COO in exchange for the surface's halide", "what_changes": "the surface", "here": "α-AlF₃(01-12) at its fivefold site"}, {"series": "On surfaces of AlF₃, a metal atom takes 3 CF₃COO in exchange for the surface's halide", "what_changes": "the face or the site", "here": "α-AlF₃(01-12) at its fivefold site"}, {"series": "On α-AlF₃(01-12) at its fivefold site, one Al atom takes 3 of an anionic ligand in exchange for the surface's halide", "what_changes": "the ligand", "here": "CF₃COO"}, {"series": "On α-AlF₃(01-12) at its fivefold site, one Al atom takes one CF₃COO after another", "what_changes": "their number", "here": 3}, {"series": "On fluorides and fluorinated surfaces, a metal atom takes as many CF₃COO as its valence", "what_changes": "the surface", "here": "α-AlF₃(01-12) at its fivefold site"}], "method": {"slab": "The slab was cut from the crystal, at r²SCAN+rVV10's lattice, as a stoichiometric and nonpolar one whose ending the learned potential PET-MAD chose. Both its sides were relaxed in r²SCAN+rVV10 before its lowest atoms were held. For this record DFT relaxed all but the 56 held atoms of the slab's 192 (Al₄₈F₁₄₄), in a periodic cell of 13.87 by 13.87 Å at 88° (1.92 nm²) that is 30 Å high.", "dft": "Plane-wave PAW DFT in our DFT code, with a cutoff of 570 eV (around which the plane waves fade out), the Γ point alone, Gaussian smearing of 0.02 eV and a dipole correction. Each gas is one molecule in a box, at the same cutoff. Structures were converged on r²SCAN+rVV10's own forces, to 0.03 eV/Å unless a doubt says otherwise, by our optimiser, in which a learned potential only chooses the next point. Each energy is then a single point with a search for lower electronic states, magnetic ones included. The values in HSE06-D3(BJ), rev-vdW-DF2, RPBE and ωB97M-V are such single points on r²SCAN+rVV10's structures, and not those methods' own minima or saddles. RPBE has no dispersion term, so can put a state that dispersion binds, as it does a large adsorbed molecule, far too high.", "search": "Each changed surface was searched with the potential PET-MAD-S 1.6, learned from r²SCAN without spin, with D3(BJ) added, in 432 to 576 relaxations from random starts, short hot dynamics, ligands placed anew and hops of anions. Only forms in which every ligand is whole and bonded to the reacting atom, and no other metal atom has moved by over 1.6 Å, were counted. Those counts include a deeper search, from new starts and with more moves of anions, for the surface with 2 CF₃COO on its Al atom and 2 F fewer, the surface with 3 CF₃COO on its Al atom and 3 F fewer and the surface without its Al atom and 3 F. The vacancy was also searched without the limit on moves. More starts were then made from these states' forms and their relatives' (with other ligands, or more or fewer, on this slab or a like one), and most were first relaxed and ranked with a second learned potential. Such a start led DFT to the given form of [the surface without its Al atom and 3 F, with its other metal atoms free to change sites]. This record's counts and times leave out that ranking, and the starts that weren't kept. Molecules' shapes and spins were searched with the learned potential OrbMol-v2. DFT relaxed the lowest one or few of each, and its own lowest is given. A lower form may exist.", "crystal": "The bulk crystal is AlF₃ in the space group R-3c, relaxed in r²SCAN+rVV10, with a 5×5×5 mesh of k-points."}, "known_errors": ["This sort missed our check against the temperatures at which chlorosilanes and TiCl₄ begin to etch fluoride powders, which tests only an order. Over 17 cases, the energy of an atom's whole removal from one flat face in r²SCAN+rVV10 put 28 of 38 like pairs (74%) in the measured order, where the mark was 75% and chance gives 50%. Those cases rest on seven slabs, and no other ligand or sort of surface was tested.", "A search with twice the effort and another seed led DFT to a form of one of the changed surfaces over 0.1 eV lower in 11 of 46 repeated cases (by up to 1.33 eV). Those repeats were made without any deeper search. On halides, slabs with 1.5 to 2.1 times the atoms changed 12 cases' energies by 0.076 eV on average (2.1% of their mean size), and by at most 0.22. VASP, on the same structures and where it found the same total moments, changed 26 cases' energies by 0.035 eV on average (1.3% of their mean size), and by at most 0.18. A finer k-mesh changed 24 cases' energies by 0.007 eV on average (0.2% of their mean size), and by at most 0.08.", "With two or more ligands on the atom, one search alone can miss a far lower form. ", "Molecules and crystals passed our check of the changes between like cases, against measured or tabulated enthalpies, which include the vibrations that these energies lack. r²SCAN+rVV10's mean errors, with their shares of the enthalpies' mean size, were 0.17 eV (5%) for 19 sublimations of halides, 0.10 eV (9%) for 13 gaseous dimers and adducts, 0.31 eV (33%) for 9 gas reactions that each exchange two to four F for Cl (half of it from InF₃ alone) and 0.33 eV (35%) for 4 reactions that form gaseous acetylacetonates. In the first two groups its values mostly lie above the enthalpies. On r²SCAN+rVV10's structures the four shares were 4, 8, 50 and 52% in HSE06-D3(BJ); 11, 10, 39 and 46% in rev-vdW-DF2; 43, 42, 41 and 53% in RPBE; 4, 5, 35 and 24% in ωB97M-V.", "Energies are electronic ones, extrapolated to no smearing, with no zero-point, thermal or entropy terms and no spin–orbit coupling. They hold for this slab and coverage, and the slab's size wasn't varied for this case.", "These are differences between minima. No barrier was calculated, nor any decomposition of the ligands, and each gas is the one written molecule, though some would condense or form larger ones."], "values": [{"quantity": "energy to take up the last ligand from its acid", "definition": "[the surface with 2 CF₃COO on its Al atom and 2 F fewer] + CF₃COOH → [the surface with 3 CF₃COO on its Al atom and 3 F fewer] + HF", "eV": {"r²SCAN+rVV10": 0.94, "HSE06-D3(BJ)": 0.93, "rev-vdW-DF2": 0.95, "RPBE": 1.23, "ωB97M-V": 0.95}, "agreement": "The 4 methods with dispersion agree on the sign, and span 0.02 eV, or 2% of r²SCAN+rVV10's value. RPBE, without dispersion, has the same sign as r²SCAN+rVV10."}, {"quantity": "energy for the atom to leave with its ligands", "definition": "[the surface with 3 CF₃COO on its Al atom and 3 F fewer] → [the surface without its Al atom and 3 F] + Al(CF₃COO)₃", "eV": {"r²SCAN+rVV10": 5.52, "HSE06-D3(BJ)": 4.74, "rev-vdW-DF2": 4.46, "RPBE": 1.47, "ωB97M-V": 5.36}, "agreement": "The 4 methods with dispersion agree on the sign, and span 1.06 eV, or 19% of r²SCAN+rVV10's value. RPBE, without dispersion, has the same sign as r²SCAN+rVV10."}, {"quantity": "energy for the atom to leave as its plain halide", "definition": "[the starting surface] → [the surface without its Al atom and 3 F] + AlF₃", "eV": {"r²SCAN+rVV10": 5.7, "HSE06-D3(BJ)": 5.23, "rev-vdW-DF2": 4.76, "RPBE": 3.24, "ωB97M-V": 5.46}, "agreement": "The 4 methods with dispersion agree on the sign, and span 0.94 eV, or 16% of r²SCAN+rVV10's value. RPBE, without dispersion, has the same sign as r²SCAN+rVV10."}, {"quantity": "energy of the whole removal from this site", "definition": "[the starting surface] + 3 CF₃COOH → [the surface without its Al atom and 3 F] + Al(CF₃COO)₃ + 3 HF", "eV": {"r²SCAN+rVV10": 5.62, "HSE06-D3(BJ)": 5.19, "rev-vdW-DF2": 4.88, "RPBE": 3.71, "ωB97M-V": 5.42}, "agreement": "The 4 methods with dispersion agree on the sign, and span 0.74 eV, or 13% of r²SCAN+rVV10's value. RPBE, without dispersion, has the same sign as r²SCAN+rVV10."}, {"quantity": "energy of the vacancy's healing", "definition": "[the surface without its Al atom and 3 F] → [the surface without its Al atom and 3 F, with its other metal atoms free to change sites]", "eV": {"r²SCAN+rVV10": -0.71, "HSE06-D3(BJ)": -0.54, "rev-vdW-DF2": -0.72, "RPBE": -0.78, "ωB97M-V": -0.74}, "agreement": "The 4 methods with dispersion agree on the sign, and span 0.20 eV, or 28% of r²SCAN+rVV10's value. RPBE, without dispersion, has the same sign as r²SCAN+rVV10."}, {"quantity": "energy of the whole removal from the bulk crystal", "definition": "[one Al atom's share of the bulk crystal] + 3 CF₃COOH → Al(CF₃COO)₃ + 3 HF", "eV": {"r²SCAN+rVV10": 3.35, "HSE06-D3(BJ)": 3.1, "rev-vdW-DF2": 2.95, "RPBE": 2.29, "ωB97M-V": 3.21}, "agreement": "The 4 methods with dispersion agree on the sign, and span 0.40 eV, or 12% of r²SCAN+rVV10's value. RPBE, without dispersion, has the same sign as r²SCAN+rVV10."}], "notes": ["In the search for the surface with 2 CF₃COO on its Al atom and 2 F fewer, the learned potential met a form 1.39 eV below its own lowest, in which a ligand was no longer bonded to the reacting atom, and which DFT didn't calculate. That form was passed over, so the state may be metastable.", "In the search for the surface with 3 CF₃COO on its Al atom and 3 F fewer, the learned potential met a form 2.29 eV below its own lowest, in which a ligand was no longer bonded to the reacting atom, and which DFT didn't calculate. That form was passed over, so the state may be metastable.", "The energies of leaving and removal are to the vacancy at the atom's own site. Adding the energy of healing gives them once its neighbours have moved."], "states": {"about": "All of these are r²SCAN+rVV10's, unless a key names another method. An atom's number is its place in the cell, and a bonded neighbour is any atom within about 1.3 times the sum of the covalent radii. A slab's gap and edges are those of the whole thin slab at its k-points, surface states and underside included, so they aren't the material's own. Where a molecule has no bound empty level, its LUMO is a state of its box. The dipole is the whole cell's, and is positive where its positive end is on top. Numbers differ from state to state. Positions are those of the reacting atom, its ligands and their bonded neighbours, or of the atoms around a vacancy, with the vacuum along +z.", "each": [{"state": "the starting surface", "formula": "Al₄₈F₁₄₄", "bonded_neighbours_Å": {"Al16": "F102 1.73, F103 1.75, F101 1.76, F100 1.76, F104 1.76"}, "bonds_that_tie_it_to_the_surface_Å": {"Al16": [1.73, 1.75, 1.76, 1.76, 1.76]}, "bader_charges_e": {"Al16": 2.66}, "gap_eV": {"r²SCAN+rVV10": 6.76, "HSE06-D3(BJ)": 8.2}, "band_edges_from_the_vacuum_eV": {"r²SCAN+rVV10": {"highest_filled": -10.18, "lowest_empty": -3.42}, "HSE06-D3(BJ)": {"highest_filled": -11.37, "lowest_empty": -3.17}}, "dipole_e_Å": 0.0, "positions_Å": "Al16 10.92 3.88 14.53; F100 12.66 4.09 14.42; F101 10.80 5.52 15.13; F102 10.51 4.20 12.88; F103 9.29 3.56 15.10; F104 11.20 2.14 14.41"}, {"state": "the surface with 2 CF₃COO on its Al atom and 2 F fewer", "formula": "Al₄₈C₄O₄F₁₄₈", "bonded_neighbours_Å": {"Al16": "F102 1.77, F100 1.78, F101 1.82, F103 1.84, O197 1.87, O198 2.02"}, "bonds_that_tie_it_to_the_surface_Å": {"Al16": [1.77, 1.78, 1.82, 1.84]}, "ligands'_bonds_to_metal_atoms_Å": ["CF₃COO: O191–Al18 1.84, O197–Al16 1.87", "CF₃COO: O198–Al15 2.03, O198–Al16 2.02, O204–Al31 1.92"], "rise_from_its_starting_place_Å": 0.21, "bader_charges_e": {"Al16": 2.65, "O191": -1.34, "O197": -1.32, "O198": -1.39, "O204": -1.28, "sum over the ligands": -1.74}, "gap_eV": {"r²SCAN+rVV10": 5.44, "HSE06-D3(BJ)": 7.11}, "dipole_e_Å": 0.48}, {"state": "the surface with 3 CF₃COO on its Al atom and 3 F fewer", "formula": "Al₄₈C₆O₆F₁₅₀", "other_starts_relaxed_by_dft_lie_higher_by_eV": [0.23, 0.43, 0.43, 0.45, 0.49], "bonded_neighbours_Å": {"Al16": "F180 1.79, F100 1.82, F102 1.88, O197 1.88, O204 1.93, O196 1.94"}, "bonds_that_tie_it_to_the_surface_Å": {"Al16": [1.79, 1.82, 1.88]}, "ligands'_bonds_to_metal_atoms_Å": ["CF₃COO: O190–Al18 1.86, O196–Al16 1.94", "CF₃COO: O197–Al16 1.88, O203–Al36 1.81", "CF₃COO: O204–Al16 1.93, F208–Al44 2.09, O210–Al45 1.86"], "rise_from_its_starting_place_Å": 1.35, "bader_charges_e": {"Al16": 2.64, "O190": -1.33, "O196": -1.32, "O197": -1.32, "O203": -1.36, "O204": -1.29, "O210": -1.33, "sum over the ligands": -2.58}, "gap_eV": {"r²SCAN+rVV10": 5.09, "HSE06-D3(BJ)": 6.75}, "band_edges_from_the_vacuum_eV": {"r²SCAN+rVV10": {"highest_filled": -8.69, "lowest_empty": -3.6}, "HSE06-D3(BJ)": {"highest_filled": -9.87, "lowest_empty": -3.13}}, "dipole_e_Å": 1.51, "positions_Å": "Al16 11.51 3.79 15.88; Al18 10.80 0.50 14.96; Al36 7.05 3.87 14.69; Al44 14.55 7.32 14.62; Al45 14.68 3.78 14.86; F100 10.85 5.31 15.13; F102 10.88 2.34 14.87; F180 12.89 3.87 14.73; O190 10.85 0.63 16.81; C191 11.67 1.36 17.43; C192 12.07 0.83 18.83; F193 10.98 0.47 19.51; F194 12.85 -0.24 18.67; F195 12.73 1.75 19.53; O196 12.22 2.41 17.04; O197 10.15 3.90 17.18; C198 8.94 4.03 16.94; C199 8.03 4.61 18.05; F200 7.37 5.67 17.53; F201 7.14 3.70 18.43; F202 8.73 5.01 19.10; O203 8.41 3.69 15.87; O204 12.48 4.98 17.05; C205 13.71 5.09 17.10; C206 14.28 6.38 17.73; F207 15.21 6.15 18.63; F208 14.95 7.04 16.65; F209 13.39 7.21 18.18; O210 14.59 4.33 16.63"}, {"state": "CF₃COOH", "formula": "C₂HO₂F₃", "bonded_neighbours_Å": {"H1": "O2 0.97"}, "bader_charges_e": {"H1": 0.61, "O8": -1.18}}, {"state": "HF", "formula": "HF", "bonded_neighbours_Å": {"H1": "F2 0.92"}, "bader_charges_e": {"H1": 0.72, "F2": -0.72}}, {"state": "the surface without its Al atom and 3 F", "formula": "Al₄₇F₁₄₁", "other_starts_relaxed_by_dft_lie_higher_by_eV": [0.11, 0.18, 0.31], "bonded_neighbours_Å": {"F100": "Al14 1.70", "F101": "Al17 1.64", "Al35": "F176 1.64, F146 1.74, F91 1.78, F103 1.85, F141 1.87", "Al15": "F174 1.64, F98 1.77, F97 1.80, F99 1.82, F137 1.84", "Al17": "F101 1.64, F60 1.76, F114 1.81, F64 1.83, F102 1.83", "Al44": "F179 1.64, F171 1.72, F166 1.77, F167 1.85, F172 1.88", "F99": "Al43 1.78, Al15 1.82", "Al43": "F170 1.73, F168 1.75, F172 1.76, F169 1.77, F99 1.78"}, "gap_eV": {"r²SCAN+rVV10": 6.02, "HSE06-D3(BJ)": 7.42}, "dipole_e_Å": 0.46, "positions_Å": "Al15 11.12 7.30 14.75; Al17 10.87 0.34 14.80; Al35 7.53 3.87 14.70; Al43 14.56 7.33 14.50; Al44 14.53 3.80 14.86; F99 12.89 7.02 15.03; F100 10.51 4.28 12.85; F101 11.01 1.89 15.33"}, {"state": "Al(CF₃COO)₃", "formula": "AlC₆O₆F₉", "bonded_neighbours_Å": {"Al1": "O22 1.92, O8 1.92, O15 1.92, O9 1.93, O2 1.93, O16 1.93, C10 2.23, C3 2.23, C17 2.23"}, "bader_charges_e": {"Al1": 2.58, "O2": -1.29, "O8": -1.29, "O9": -1.29, "O15": -1.29, "O16": -1.29, "O22": -1.3}, "homo_lumo_gap_eV": {"r²SCAN+rVV10": 6.26, "HSE06-D3(BJ)": 7.69}, "positions_Å": "Al1 10.25 10.44 8.93; O2 10.76 9.58 7.29; C3 11.13 8.61 8.01; C4 11.71 7.33 7.39; F5 10.82 6.34 7.52; F6 11.98 7.50 6.10; F7 12.83 6.98 8.02; O8 11.00 8.70 9.26; O9 8.40 9.91 8.96; C10 8.40 10.28 10.17; C11 7.15 10.16 11.04; F12 7.32 9.14 11.90; F13 6.07 9.92 10.30; F14 6.96 11.28 11.74; O15 9.47 10.75 10.66; O16 10.02 12.22 8.24; C17 11.21 12.42 8.60; C18 11.90 13.78 8.37; F19 12.35 14.25 9.54; F20 11.07 14.66 7.84; F21 12.94 13.61 7.55; O22 11.85 11.48 9.15"}, {"state": "AlF₃", "formula": "AlF₃", "bonded_neighbours_Å": {"Al1": "F4 1.63, F3 1.63, F2 1.63"}, "bader_charges_e": {"Al1": 2.6, "F4": -0.87}}, {"state": "the surface without its Al atom and 3 F, with its other metal atoms free to change sites", "formula": "Al₄₇F₁₄₁", "other_starts_relaxed_by_dft_lie_higher_by_eV": [0.34, 0.46, 0.76, 0.89], "bonded_neighbours_Å": {"Al44": "F101 1.77, F100 1.78, F99 1.81, F91 1.90, F102 1.93, F142 1.97", "F102": "Al17 1.89, Al44 1.93", "F99": "Al44 1.81, Al15 1.90", "F100": "Al44 1.78, Al14 1.80", "F101": "Al44 1.77, Al35 1.84", "Al35": "F177 1.63, F175 1.81, F104 1.82, F178 1.83, F101 1.84", "Al16": "F136 1.76, F149 1.78, F105 1.80, F178 1.82, F104 1.82, F103 1.83", "Al33": "F171 1.63, F148 1.77, F147 1.80, F172 1.81, F166 1.89"}, "gap_eV": {"r²SCAN+rVV10": 6.68, "HSE06-D3(BJ)": 8.1}, "dipole_e_Å": 0.27}]}, "run_times": ["r²SCAN+rVV10 relaxation in our DFT code, with the learned potential PET-MAD choosing the steps, 17 runs (188 to 210 atoms): 57 to 271 s each on 16 vCPUs (AMD EPYC, AMD EPYC 9755, Intel Xeon, Intel Xeon 6975P-C).", "r²SCAN+rVV10 single point in our DFT code, with a search for lower electronic states, 17 runs (188 to 210 atoms): 75 to 453 s each on 16 vCPUs (AMD EPYC, AMD EPYC 9755, Intel Xeon, Intel Xeon 6975P-C).", "search for low forms with the learned potential PET-MAD and D3(BJ), 7 runs (188 to 210 atoms): 2,439 to 10,293 s each on 16 vCPUs (AMD EPYC, Intel Xeon).", "search for low forms with the learned potential PET-MAD and D3(BJ), 3 runs (188 to 192 atoms): 2,976 to 3,801 s each on 32 vCPUs (AMD EPYC).", "rev-vdW-DF2 single point in our DFT code, with a search for lower electronic states, 5 runs (188 to 210 atoms): 57 to 162 s each on 16 vCPUs (AMD EPYC, AMD EPYC 9755, Intel Xeon).", "RPBE single point in our DFT code, with a search for lower electronic states, 5 runs (188 to 210 atoms): 40 to 109 s each on 16 vCPUs (AMD EPYC, AMD EPYC 9755, Intel Xeon 6975P-C).", "HSE06-D3(BJ) single point in our DFT code, with a search for lower electronic states, 2 runs (188 to 192 atoms): 16 to 24 s each on one H200.", "ωB97M-V single point in our DFT code, with a search for lower electronic states, 2 runs (188 to 192 atoms): 45 to 52 s each on one H200.", "HSE06-D3(BJ) single point in our DFT code, with a search for lower electronic states, 3 runs (188 to 210 atoms): 22 to 29 s each on one H100.", "ωB97M-V single point in our DFT code, with a search for lower electronic states, 3 runs (188 to 210 atoms): 46 to 60 s each on one H100.", "search for a molecule's low forms with the learned potential OrbMol-v2, 4 runs (2 to 22 atoms): 16 to 87 s each on 8 vCPUs (AMD EPYC).", "r²SCAN+rVV10 relaxation of a molecule in our DFT code, with the learned potential OrbMol-v2 choosing the steps, 4 runs (2 to 22 atoms): 12 to 95 s each on 16 vCPUs (AMD EPYC, Intel Xeon).", "r²SCAN+rVV10 single point of a molecule in our DFT code, with a search for lower electronic states, 3 runs (2 to 8 atoms): 29 to 38 s each on 8 vCPUs (AMD EPYC).", "rev-vdW-DF2 single point of a molecule in our DFT code, with a search for lower electronic states, 3 runs (2 to 8 atoms): 18 to 27 s each on 8 vCPUs (AMD EPYC).", "RPBE single point of a molecule in our DFT code, with a search for lower electronic states, 3 runs (2 to 8 atoms): 9 to 14 s each on 8 vCPUs (AMD EPYC).", "HSE06-D3(BJ) single point of a molecule in our DFT code, with a search for lower electronic states (8 atoms): 15 s on one H200.", "ωB97M-V single point of a molecule in our DFT code, with a search for lower electronic states (8 atoms): 19 s on one H200.", "HSE06-D3(BJ) single point of a molecule in our DFT code, with a search for lower electronic states, 2 runs (2 to 4 atoms): 19 to 20 s each on 8 vCPUs (AMD EPYC).", "ωB97M-V single point of a molecule in our DFT code, with a search for lower electronic states, 2 runs (2 to 4 atoms): 63 to 66 s each on 8 vCPUs (AMD EPYC).", "r²SCAN+rVV10 single point of a molecule in our DFT code, with a search for lower electronic states (22 atoms): 94 s on 16 vCPUs (Intel Xeon).", "rev-vdW-DF2 single point of a molecule in our DFT code, with a search for lower electronic states (22 atoms): 60 s on 16 vCPUs (Intel Xeon).", "RPBE single point of a molecule in our DFT code, with a search for lower electronic states (22 atoms): 61 s on 16 vCPUs (Intel Xeon).", "HSE06-D3(BJ) single point of a molecule in our DFT code, with a search for lower electronic states (22 atoms): 103 s on 16 vCPUs (AMD EPYC).", "ωB97M-V single point of a molecule in our DFT code, with a search for lower electronic states (22 atoms): 303 s on 16 vCPUs (Intel Xeon).", "r²SCAN+rVV10 single point of the bulk crystal in our DFT code, with a search for lower electronic states (8 atoms): 4 s on 16 vCPUs (AMD EPYC).", "rev-vdW-DF2 single point of the bulk crystal in our DFT code, with a search for lower electronic states (8 atoms): 4 s on 16 vCPUs (AMD EPYC).", "RPBE single point of the bulk crystal in our DFT code, with a search for lower electronic states (8 atoms): 3 s on 16 vCPUs (AMD EPYC).", "HSE06-D3(BJ) single point of the bulk crystal in our DFT code, with a search for lower electronic states (8 atoms): 42 s on 16 vCPUs (AMD EPYC).", "ωB97M-V single point of the bulk crystal in our DFT code, with a search for lower electronic states (8 atoms): 23 s on one H200."]}